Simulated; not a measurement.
{"what": "the Si 2p and O 1s XPS lines at a defect", "defect": "interstitial H", "place": "0.6 Å into the amorphous SiO₂ from interface 1, stretched Si(001) under SiO₂", "stack": "SiO₂ on stretched Si(001)", "series": ["XPS lines: interstitial H beside site 208 in a stack of SiO₂ on Si(001) (model 3), and in stacks of the same bonding, by the stack's biaxial strain"], "model": "The clean cell has 208 atoms and is 11.1 × 11.1 Å in the plane. It repeats 18 Å of Si and 12 Å of amorphous SiO₂, with no vacuum. In the plane the Si is stretched by 1.5% from r²SCAN's lattice constant (a = 5.444 Å), and the oxide with it. The film is one small, fully bonded network of about 2.1 g/cm³, which stands in for the glass. The channel's atoms with one, two and three bonds to O number 2, 5 and 2 at interface 1, and 2, 5 and 0 at interface 2. The cell has the bonds of a model of SiO₂ on Si(001). That is one of 48 networks that were annealed by switching bonds under a model of springs, with six H atoms on chosen sorts of site. The learned potential PET-MAD relaxed the lowest, and r²SCAN chose among eight for a low energy, a clean gap, a small field in the channel and a usual density. The cell was aged until 47 anneals and pushes with PET-MAD proposed nothing that r²SCAN put 0.01 eV lower. r²SCAN then relaxed its atoms and its period. A real interface has many local structures, and this is only one. The disorder of so small a cell leaves a built-in field of about 0.5 V/nm in the film, in HSE06, which shifts its levels with depth.", "method": "XPS binding energies by ΔSCF in VASP 6.6.1, with plane waves to 420 eV and PAW potentials, in the screened hybrid HSE06, the meta-GGA r²SCAN and the GGA PBEsol, each self-consistent. A binding energy is the total energy with one core electron taken from one atom, less the ground state's, with the atoms held. The valence electrons relax about the hole. The hole is spherical and has no spin, and the other core electrons are frozen, so there are no multiplets, spin–orbit splittings, satellites or widths. The structures were relaxed beforehand in our DFT code's HSE06. The runs have the one k-point (¼, ¼, ¼). The electron leaves the cell, and the hole's periodic images are removed by this study's own solution of Komsa and Pasquarello's model, with the layers' calculated optical permittivities. That leaves a lone hole at its nearest interface, with the thick layer on each side going on for ever, and with any layer of under 8.5 Å between them as it is. No layer has free carriers. The defect has the lowest form that a search found near its site, from starts that were built by rule or proposed by learned potentials. It's named as it was built, and its bonds show what it became. Only a few of the added and near atoms have a hole. Most near ones were picked for a bond to an added atom or for the largest change of their potential in our DFT code, so they aren't typical. Each charge has the spin that a search for lower electronic states found in our DFT code, and keeps it with the hole. Of the charges that stayed at the defect, those given are up to three that HSE06 has lowest as the Fermi level crosses the gap of Si, with the one at its top, and the neutral one of a bare O vacancy. None under −4 was tried, and those over +4 only for some impurities and added protons. The defect's own images are removed by that model too, with static permittivities, and its cell is lined up with the clean stack at the far atoms. The PAW files are H, O and Si_GW. VASP's warning from BRMIX comes once, as a charged cell's run starts from neutral atoms' densities, and is harmless there. Where mixing didn't settle, a run went on by direct minimisation, and any error from FEXCP is that first try's.", "known_errors": "Against measurements, this study's HSE06 values (r²SCAN's at metals) were off on average by 0.32 eV (28.4%) in 55 shifts of atoms at interfaces or defects (with the right sign in 50 of the 51 of 0.3 eV or more), 0.33 eV (12.1%) in 16 shifts between layers (with the right sign in 16 of the 16 of 0.3 eV or more) and 0.42 eV (42% of a typical shift of 1 eV) in 38 lines counted from another element's or from a metal's Fermi level. Our marks are 25% with nine right signs in ten for each of the first two groups, and 0.5 eV for the third. By those, the first misses. Without GeO₂'s values, whose miss led us to change Ge's PAW file, the first group was 0.29 eV (26.6%) off, and the first misses. 49 more measured values have no calculated one. A measured peak's assignment to a bonding is itself often inferred, and some were measured on another shell, as Ga's and Ge's 3d. Of the shifts in the first two groups, Si's 36 were 0.20 eV (10.8%) off; O's 12 were 0.50 eV (32.1%) off. As a test of the frozen core, HSE06's shifts between gas molecules were set against all-electron ΔSCF in PySCF: Si 2p was, on average over 5 shifts, 0.26 eV (12%) too large; O 1s was, on average over 15 shifts, 0.02 eV (1%) off. In r²SCAN, a cell of twice the area moved six shifts in three clean stacks by up to 0.04 eV (4% of a shift of 1 eV), and a 4 × 4 mesh of k-points by up to 0.01. A shift between two layers includes this model's interface dipole. Its error can only be judged from the band offsets, which have the functional's own error too. Over this study's defects the size checks average 0.02, 0.03 and 0.07 eV at charges 0, ±1 and ±2 (about 9, 3 and 6% of the initial-state changes), though far-reaching forms have none. At ±3 and ±4, where few have one, the correction for the defect's images averages 0.4 eV (25%). No higher charge has one, so those are the least sure. ", "notes": ["With the defect in charge +1, 4 bonds beyond the defect's own atoms have formed or broken, so the changes include a rearrangement of the stack.", "With the defect in charge 0, 5 bonds beyond the defect's own atoms have formed or broken, so the changes include a rearrangement of the stack.", "An unpaired electron splits the lines of the atoms that it lies on, and the values are of the mean.", "A hole and its periodic images can pull an empty level under the filled ones, and the lowest state then has electrons in that level, which sudden photoemission need not put there. Where that happened or was likely, or the run didn't settle, the value is instead that of the state which direct minimisation reaches from the ground state's orbitals, with no empty bands, of which VASP warns. That is so in PBEsol for O107 in charge +1."], "conventions": "A shift is positive where the binding energy is higher, and counts from a layer's mean line in the clean stack: Si 2p from that of the Si and O 1s from that of the amorphous SiO₂. A mean line is that of the layer's regular inner atoms, with their mean initial state and the mean screening of up to three of them. A shift's initial-state part is that of the core's Kohn–Sham level in the ground state, and its final-state part is the rest, which comes from how the hole is screened. Each binding energy is calculated as a difference from the same line in a gas, and put on an absolute scale by the measured Si 2p at 107.3 eV in SiH₄ (as given in Ozaki, arXiv:1607.05544, 2016) and O 1s at 539.9 eV in H₂O (as given in Huang, J. Chem. Theory Comput., 20, 7990, 2024). A shift uses no measured value. The valence edge of Si is its bulk's, at the layer's middle in the clean stack, in each functional's own bands, and a crystal's includes spin–orbit coupling. Its distance from this cell's last filled level is our DFT code's, with r²SCAN's for PBEsol. A measurement from the Fermi level is higher by that level's height over the edge. An IAO charge is an atom's charge in our DFT code's intrinsic atomic orbitals, in HSE06, without the hole. Atoms keep their numbers in the clean stack. A depth counts from the plane that divides two layers, which an interface's own atoms can lie on either side of. Both interfaces are stretched Si(001) under SiO₂. Added atoms follow the last. A change is an atom's binding energy with the defect, less its own in the clean stack. Places in Å count from the defect's centre, with z across the layers. A size check is what a cell of twice the area, relaxed again, would add to a line's initial-state part, going by the potential at that atom in our DFT code's HSE06. The values don't include it.", "mean_lines_of_the_clean_stack": [{"line": "Si 2p", "layer": "Si", "inner_atoms": 72, "of_which_a_hole_counts_in_the_mean": 1, "shift_eV": "the zero", "Si 2p binding energy from the valence edge of Si, eV": {"HSE06": 99.3, "r²SCAN": 99.43, "PBEsol": 99.75}, "standard_deviation_of_their_initial_state_shifts_in_PBEsol_eV": 0.08, "slope_of_the_layer's_initial_state_shifts_along_z_in_PBEsol_eV_per_nm": -0.02, "part of the line that is screening by the other layers, in the continuum model, eV": 0.02}, {"line": "Si 2p", "layer": "amorphous SiO₂", "inner_atoms": 16, "of_which_a_hole_counts_in_the_mean": 3, "shift_eV": {"HSE06": 4.2, "r²SCAN": 4.31, "PBEsol": 3.92}, "Si 2p binding energy from the valence edge of Si, eV": {"HSE06": 103.5, "r²SCAN": 103.74, "PBEsol": 103.68}, "standard_deviation_of_their_initial_state_shifts_in_PBEsol_eV": 0.25, "slope_of_the_layer's_initial_state_shifts_along_z_in_PBEsol_eV_per_nm": 0.74, "part of the line that is screening by the other layers, in the continuum model, eV": -0.21}, {"line": "O 1s", "layer": "amorphous SiO₂", "inner_atoms": 26, "of_which_a_hole_counts_in_the_mean": 3, "shift_eV": "the zero", "O 1s binding energy from the valence edge of Si, eV": {"HSE06": 532.43, "r²SCAN": 532.73, "PBEsol": 532.91}, "standard_deviation_of_their_initial_state_shifts_in_PBEsol_eV": 0.16, "slope_of_the_layer's_initial_state_shifts_along_z_in_PBEsol_eV_per_nm": 0.74, "part of the line that is screening by the other layers, in the continuum model, eV": -0.24}], "the_same_atoms_in_the_clean_stack": [{"atom": "Si97", "place": "0.5 Å into the Si from interface 1", "bonds_angstrom": {"O197": 1.615, "O107": 1.617, "O108": 1.628, "Si102": 2.348}, "iao_charge": 1.45, "Si 2p shift, eV": {"HSE06": 2.14, "r²SCAN": 2.22, "PBEsol": 1.95}, "parts_of_PBEsol's_shift_eV": {"initial_state": 0.79, "final_state": 1.16}}, {"atom": "O107", "place": "1.6 Å into the Si from interface 1", "bonds_angstrom": {"Si97": 1.617, "Si89": 1.639}, "bond_angles_degrees": [132], "iao_charge": -0.92, "O 1s shift, eV": {"HSE06": -1.62, "r²SCAN": -1.62, "PBEsol": -1.59}, "parts_of_PBEsol's_shift_eV": {"initial_state": -0.24, "final_state": -1.35}}], "with_the_defect": [{"charge": "+1", "net_spin_moment_mu_B": 0, "Fermi levels at which our DFT code's HSE06 has it lowest of the charges that stayed at the defect, in eV over the valence edge of Si where that layer comes nearest, in a gap of 0.88 eV": [0.0], "place": "0.4 Å into the amorphous SiO₂ from interface 1", "new_bonds_angstrom": {"Si90–O107": 1.85, "Si97–H209": 1.47, "Si98–O108": 1.64}, "broken_bonds_angstrom": {"Si90–Si98": 3.13, "Si97–O108": 3.14}, "atoms_with_a_hole": [{"atom": "Si97", "which": "bonded to the added H", "place": "0.2 Å into the Si from interface 1", "bonds_angstrom": {"H209": 1.466, "O197": 1.624, "O107": 1.75, "Si102": 2.321}, "iao_charge": 1.08, "Si 2p shift, eV": {"HSE06": 2.75, "r²SCAN": 2.78, "PBEsol": 2.43}, "parts_of_PBEsol's_shift_eV": {"initial_state": 1.39, "final_state": 1.04}, "change_eV": {"HSE06": 0.61, "r²SCAN": 0.56, "PBEsol": 0.47}, "parts_of_PBEsol's_change_eV": {"initial_state": 0.6, "final_state": -0.13}, "size_check_eV": 0.01}, {"atom": "O107", "which": "2.6 Å from the defect's centre", "place": "1.6 Å into the Si from interface 1", "bonds_angstrom": {"Si97": 1.75, "Si90": 1.854, "Si89": 1.915}, "bond_angles_degrees": [111, 112, 131], "iao_charge": -0.8, "O 1s shift, eV": {"HSE06": 0.46, "r²SCAN": 0.38, "PBEsol": 0.25}, "parts_of_PBEsol's_shift_eV": {"initial_state": 2.15, "final_state": -1.9}, "change_eV": {"HSE06": 2.08, "r²SCAN": 2.01, "PBEsol": 1.83}, "parts_of_PBEsol's_change_eV": {"initial_state": 2.39, "final_state": -0.56}, "size_check_eV": 0.01}], "near_atoms_angstrom": {"H209": [0.0, 0.0, 0.0], "Si97": [-1.13, -0.66, -0.66], "O108": [1.7, 0.26, -1.68], "O197": [-1.74, -1.81, 0.3], "O107": [-0.43, -1.51, -2.02], "O177": [-1.09, -0.48, 2.41], "O208": [1.12, 2.65, -0.75], "Si90": [0.86, -0.48, -2.86], "Si98": [2.36, 1.66, -1.14], "O157": [1.52, -0.13, 2.72], "Si102": [-2.73, 0.84, -1.44], "Si138": [-1.85, -1.82, 1.94], "Si124": [0.05, 0.3, 3.28], "H109": [-3.17, 1.33, -0.13], "O203": [3.25, 1.23, 0.14], "O166": [-0.12, 1.92, 3.09], "H106": [1.36, -3.35, -0.62]}, "PBEsol's initial-state changes of the near atoms' lines, with no hole, eV": {"Si97 2p": 0.6, "O108 1s": 0.69, "O197 1s": 0.64, "O107 1s": 2.39, "O177 1s": 0.46, "O208 1s": 0.4, "Si90 2p": 1.43, "Si98 2p": 0.89, "O157 1s": 0.31, "Si102 2p": 0.34, "Si138 2p": 0.39, "Si124 2p": 0.37, "O203 1s": 0.28, "O166 1s": 0.25}}, {"charge": "0", "net_spin_moment_mu_B": 1, "place": "0.6 Å into the amorphous SiO₂ from interface 1", "new_bonds_angstrom": {"Si90–O107": 1.65, "Si97–H209": 1.48, "Si98–O108": 1.61}, "broken_bonds_angstrom": {"Si89–O107": 2.8, "Si90–Si98": 3.1, "Si97–O108": 3.28}, "atoms_with_a_hole": [{"atom": "Si97", "which": "bonded to the added H", "place": "0.2 Å into the Si from interface 1", "bonds_angstrom": {"H209": 1.48, "O197": 1.637, "O107": 1.649, "Si102": 2.324}, "iao_charge": 1.13, "Si 2p shift, eV": {"HSE06": 1.84, "r²SCAN": 1.92, "PBEsol": 1.66}, "parts_of_PBEsol's_shift_eV": {"initial_state": 0.56, "final_state": 1.1}, "change_eV": {"HSE06": -0.3, "r²SCAN": -0.31, "PBEsol": -0.29}, "parts_of_PBEsol's_change_eV": {"initial_state": -0.23, "final_state": -0.06}, "size_check_eV": -0.02}, {"atom": "O107", "which": "2.5 Å from the defect's centre", "place": "1.4 Å into the Si from interface 1", "bonds_angstrom": {"Si97": 1.649, "Si90": 1.651}, "bond_angles_degrees": [124], "iao_charge": -0.89, "O 1s shift, eV": {"HSE06": -1.34, "r²SCAN": -1.34, "PBEsol": -1.32}, "parts_of_PBEsol's_shift_eV": {"initial_state": 0.12, "final_state": -1.44}, "change_eV": {"HSE06": 0.28, "r²SCAN": 0.28, "PBEsol": 0.27}, "parts_of_PBEsol's_change_eV": {"initial_state": 0.36, "final_state": -0.09}, "size_check_eV": -0.02}], "near_atoms_angstrom": {"H209": [0.0, 0.0, 0.0], "Si97": [-0.87, -0.87, -0.82], "O107": [0.07, -1.54, -2.0], "O197": [-1.47, -2.06, 0.14], "O177": [-0.97, -0.81, 2.35], "O108": [2.09, 0.07, -1.89], "O208": [1.29, 2.4, -0.91], "O157": [1.66, -0.45, 2.56], "Si102": [-2.56, 0.48, -1.65], "Si124": [0.2, -0.03, 3.14], "Si138": [-1.67, -2.12, 1.75], "Si90": [1.12, -0.69, -2.95], "H109": [-3.04, 1.02, -0.37], "Si98": [2.58, 1.47, -1.28], "O166": [0.03, 1.6, 2.94], "O203": [3.45, 1.06, 0.03], "Si99": [0.09, 3.36, -1.51]}, "PBEsol's initial-state changes of the near atoms' lines, with no hole, eV": {"Si97 2p": -0.23, "O107 1s": 0.36, "O197 1s": 0.04, "O177 1s": 0.06, "O108 1s": 0.0, "O208 1s": 0.09, "O157 1s": 0.09, "Si102 2p": -0.16, "Si124 2p": 0.08, "Si138 2p": 0.01, "Si90 2p": 0.39, "Si98 2p": 0.35, "O166 1s": 0.04, "O203 1s": -0.01, "Si99 2p": 0.07}}], "agreement_of_the_functionals_on_the_changes": {"margin": 0.1, "all methods": {"on_each_atom's_sign": {"agree": 4, "disagree": 0}, "on_each_pair's_order": {"agree": 6, "disagree": 0}}, "r²SCAN against HSE06": {"on_each_atom's_sign": {"agree": 4, "disagree": 0}, "on_each_pair's_order": {"agree": 6, "disagree": 0}, "mean_difference": -0.0325, "mean_absolute_difference_as_percent_of_the_mean_size": 4.0, "mean_absolute_difference_in_changes_between_atoms_as_percent_of_their_mean_size": 3.3}, "PBEsol against HSE06": {"on_each_atom's_sign": {"agree": 4, "disagree": 0}, "on_each_pair's_order": {"agree": 6, "disagree": 0}, "mean_difference": -0.0975, "mean_absolute_difference_as_percent_of_the_mean_size": 12.5, "mean_absolute_difference_in_changes_between_atoms_as_percent_of_their_mean_size": 12.2}}, "median minutes for one hole on 32 CPUs, with each functional starting from the last one's orbitals": {"PBEsol": 2.5, "r²SCAN": 3.1, "HSE06": 10.3}, "run_times": ["single points of the ground state in VASP, in PBEsol, then r²SCAN, then HSE06, 3 runs (208 to 209 atoms): 1,031 to 3,139 s each on 32 vCPUs (AMD EPYC, Intel Xeon).", "single points with a core hole in VASP, in PBEsol, then r²SCAN, then HSE06, 13 runs (208 to 209 atoms): 681 to 2,111 s each on 32 vCPUs (AMD EPYC, Intel Xeon).", "single points with a core hole and no empty bands in VASP, from PBEsol's ground state, in PBEsol (209 atoms): 220 s on 32 vCPUs (AMD EPYC)."]}